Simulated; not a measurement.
{"formula": "V3Ga", "space_group": "P4/mmm", "property": "magnetic moments under pressure", "method": {"name": "r²SCAN, from cells of slightly less and more volume with the shape and atoms relaxed, at 0 K", "program": "dft", "known_error": "In our tests of r²SCAN on three strongly magnetic metals, the net moment's fall with pressure was within 12% of the measured one in two of them, but three times too small in YFe₂, and in 29 crystals whose d ln m/d ln V was 1 or more, another meta-GGA found no magnetic order in half, and typically differed by a factor of two in the rest."}, "notes": ["r²SCAN can give V, Cr or Mn moments that are too large, or that the real metal lacks, and may then make it far too soft. In one test, on ten metals in which a third or more of the atoms were of those elements and had at least 1 μB, three bulk moduli were 24 to 43% below the measured ones, and the rest within 18%.", "The remaining notes are on the crystal's structure and ground state.", "r²SCAN can give a metal moments that are too large, or that the real one lacks, and can choose the wrong order."], "caution": "The crystal's structure or ground state is in some doubt; see the notes after the results.", "values": {"log_moment_slope_with_log_volume": 4.2, "hydrostatic_bulk_modulus_GPa": 129}, "structure": {"cell": {"a": 4.144, "c": 3.218}, "sites": [["V", "1a", 0, 0, 0], ["V", "2e", 0, 0.5, 0.5], ["Ga", "1c", 0.5, 0.5, 0]], "relaxed_in": "r²SCAN", "starting_structure": "a calculated one from the Alexandria database"}, "ground_state": {"method": "r²SCAN", "program": "dft", "energy_above_hull_meV_per_atom": 45, "magnetic_order": "antiferromagnetic"}, "notes_on_the_results": {"notes": ["With 2% less and more volume (steps of 0.02 in ln V), and the shape and atoms relaxed, in the same magnetic order, the pressure changes by +2.64 and −2.52 GPa, which is a bulk modulus of 129 GPa. Each 1% of volume changes a by 0.37% and c by 0.25%.", "The integral of the spin density's size, which is 0.97 μB per atom, changes by −9.21% when squeezed and by +7.57% when stretched, so d ln m/d ln V is 4.20.", "The remaining notes are on the crystal's structure and ground state.", "The crystal lies 45 meV per atom above another structure of this formula, one from our own calculations in space group Fm-3m.", "Another structure of this formula, one from the Materials Project in space group Pm-3n, lies 16 meV per atom below the crystal."]}, "run_times": {"this_property": ["r²SCAN relaxation in a fixed cell, 7 runs (8 atoms, 810 k-points, spin-polarised, 1 step): 6 to 22 s each on 16 vCPUs, summing to 94 s."]}}